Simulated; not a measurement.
{"formula": "YMg5Ag2", "space_group": "Immm", "property": "relaxed structure and formation energy", "method": {"name": "r²SCAN", "program": "dft", "known_error": "On alloys and other crystals with few anions or none in our tests, it missed measured formation enthalpies by 0.05 eV per atom and volumes by 1.5% on average. Its competing phases and elements may have used one too. Put on one zero, their energies agreed within 0.13 meV per atom in nine of ten, but about one magnetic run in fifty ended in another state."}, "notes": ["The hull is built from a list of measured and predicted phases of these elements, in the same method. Most of those were relaxed by a learned potential and then loosely by DFT, which in a few left the potential's cell as it was.", "In our tests the cohesive energies of 22 transition metals missed by 0.4 eV per atom on average, and a compound carries its elements' errors in proportion.", "The states at the Fermi level are averaged over about 0.1 eV.", "A label such as Mg1 counts that element's sites, in the structure's order.", "The formation energy is relative to hcp Y (ferromagnetic in r²SCAN, unlike the real metal; the moments lower that metal by about 40 meV per Y atom), hcp Mg and fcc Ag.", "Our list of phases has no other structure of this formula, so none was compared."], "values": {"formation_energy_eV_per_atom": -0.153, "energy_above_hull_meV_per_atom": 25, "cohesive_energy_eV_per_atom": 2.45, "band_gap_eV": 0.0, "states_at_fermi_level_per_eV_per_atom": 0.46, "unenhanced_sommerfeld_coefficient_mJ_per_K2_per_mol_of_atoms": 1.08, "density_g_per_cm3": 4.02, "volume_Å3_per_atom": 22.01, "magnetic_order": "none", "dimensions_of_bonding": 3, "is_polar": false, "nearest_neighbours_Å": {"Mg–Ag": 2.78, "Y–Ag": 3.17}, "neighbours": {"Y": "4 Ag at 3.17 Å, 8 Mg at 3.54 Å and 2 Y at 3.63 Å", "Mg1": "2 Ag at 2.94 Å and 8 Mg at 3.01 Å", "Mg2": "3 Ag (1 at 2.78 and 2 at 2.88 Å), 5 Mg (2 at 3.01, 2 at 3.07 and 1 at 3.19 Å) and 2 Y at 3.54 Å", "Ag": "7 Mg (2 at 2.78, 4 at 2.88 and 1 at 2.94 Å) and 2 Y at 3.17 Å"}, "shortest_distances_of_other_pairs_Å": {"Ag–Ag": 3.63}, "lowest_mixture_of_other_formulas": [{"formula": "Y5Mg16Ag5", "space_group": "Cmcm", "share_of_atoms": 0.433, "formation_energy_eV_per_atom": -0.183, "structure_is_by_analogy": true}, {"formula": "Mg2Ag", "space_group": "Fd-3m", "share_of_atoms": 0.375, "formation_energy_eV_per_atom": -0.16, "structure_is_from": "Alexandria"}, {"formula": "Y5Mg13Ag5", "space_group": "Cmcm", "share_of_atoms": 0.192, "formation_energy_eV_per_atom": -0.2, "structure_is_by_analogy": true}], "energy_above_that_mixture_meV_per_atom": 25}, "structure": {"cell": {"a": 3.625, "b": 8.765, "c": 11.082}, "sites": [["Y", "2a", 0, 0, 0], ["Mg", "2d", 0.5, 0, 0.5], ["Mg", "8l", 0, 0.2046, 0.356], ["Ag", "4j", 0.5, 0, 0.2349]], "relaxed_in": "r²SCAN", "before_relaxation": {"source": "a calculated one from the Alexandria database", "space_group": "Immm", "cell": {"a": 3.497, "b": 9.007, "c": 11.288}, "sites": [["Y", "2a", 0, 0, 0], ["Mg", "2d", 0.5, 0, 0.5], ["Mg", "8l", 0, 0.2116, 0.3589], ["Ag", "4j", 0.5, 0, 0.2369]]}}, "notes_on_the_results": {"notes": ["DFT reaches this structure both by itself and after a learned potential has taken the relaxation's first steps. No distortion of lower symmetry was looked for, except any that an order of spins or orbitals brings, so the crystal may be unstable against one.", "The relaxed crystal is itself among the listed phases, one from Alexandria.", "No lower state came from starting with parallel or opposed spins."]}, "run_times": {"relaxation_and_ground_state": ["The learned potential PET-MAD, first guess at the structure, which DFT may not use (8 atoms): 9 s on 4 vCPUs (Intel Xeon).", "r²SCAN single point, 7 runs (8 atoms): from 9 s (192 k-points, light settings) to 24 s (192 k-points, spin-polarised, light settings) on 4 vCPUs (AMD EPYC), summing to 2.0 min.", "r²SCAN single point, 3 runs (16 atoms, 96 k-points, spin-polarised, light settings): 12 to 13 s each on 16 vCPUs (AMD EPYC), summing to 37 s.", "r²SCAN relaxation, 3 runs (8 atoms): from 7 s (288 k-points, 2 steps) to 16 s (576 k-points, 7 steps) on 16 vCPUs (AMD EPYC), summing to 38 s.", "r²SCAN relaxation (8 atoms, 81 k-points, 4 steps): 12 s on 4 vCPUs (AMD EPYC).", "r²SCAN single point with band energies (8 atoms, 288 k-points, bands at 219 k-points): 15 s on 16 vCPUs (AMD EPYC).", "Together these used 33 vCPU-minutes."]}}